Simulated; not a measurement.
{"formula": "La2TiO5", "space_group": "Pnma", "property": "point defect", "of": {"defect": "Al on Ti's site"}, "method": {"name": "HSE06 supercell at one k-point, with the atoms held where r²SCAN left them after a search in PBEsol, and corrected for its size", "program": "VASP 6.6.1, with our DFT code for the band gap and the permittivities, and pydefect 0.10.1 for the correction", "known_error": "Only two deep acceptors' levels were checked, which were 0.06 and 0.13 eV deeper than measured."}, "notes": ["Charges from +3 to −1 were calculated, in a supercell of 96 atoms whose images lie 11.0 Å apart. There, at one mean-value k-point, away from Γ, VASP relaxed 15 defect structures with PBEsol, and then, with r²SCAN, the best at each charge that the defect held. A relaxation stops, often at its first step in the second functional, once it is predicted to gain under 4 meV more in the first or 8 meV in the second, and that gain is counted. One that runs out of steps may have up to 50 meV left. The size correction (after Kumagai and Oba) uses a static permittivity of 15 to 72 by axis.", "Only the nearest neighbours are listed, so longer bonds may be left out.", "In such a compound of Ti, HSE06's gap may be too wide as well as too narrow, and the levels' depths err with it.", "The remaining notes are on the crystal's structure and ground state.", "In a wide-gap oxide of Ti, V, Nb, Ta, Mo or W, the gap in r²SCAN is typically 0 to 15% below the measured edge of absorption, by our tests."], "caution": "Some of these results are doubtful; see the notes after them.", "values": {"host_band_gap_eV": 5.12, "stable_charges": null, "transition_levels": [{"charges": "+2/-1", "above_valence_band_eV": null, "below_conduction_band_eV": null}]}, "structure": {"cell": {"a": 11.038, "b": 3.929, "c": 11.431}, "sites": [["La", "4c", 0.096, 0.25, 0.2157], ["La", "4c", 0.1364, 0.25, 0.5608], ["Ti", "4c", 0.1935, 0.25, 0.8722], ["O", "4c", 0.0385, 0.25, 0.8299], ["O", "4c", 0.2264, 0.25, 0.0337], ["O", "4c", 0.2618, 0.25, 0.3758], ["O", "4c", 0.2811, 0.25, 0.7298], ["O", "4c", 0.4915, 0.25, 0.102]], "relaxed_in": "r²SCAN", "starting_structure": "a measured one from the Crystallography Open Database"}, "ground_state": {"method": "r²SCAN", "program": "our DFT code", "energy_above_hull_meV_per_atom": 0, "magnetic_order": "none"}, "notes_on_the_results": {"notes": ["VASP then ran HSE06 on four of the defect's structures and on the perfect cell, with the atoms held. Those are the states that were stable in r²SCAN or might become so, and the hybrid hasn't tested any other charge. The valence-band top is the perfect cell's highest level, moved by r²SCAN's step from its k-point to the true top, and the gap of 5.1 eV is HSE06's by our DFT code.", "The study in r²SCAN has these doubts. The closed shell at a charge of +1 came out unstable beside a stable open one, from whose structure it wasn't started. So a lower form or spin of it may have been missed, and its energy and levels aren't settled. The hybrid ran only on its structures, so a level beside a charge of +1 isn't settled here either.", "As the Fermi level rises through the gap, the defect's charge seems to go from +2 to −1. (+2/−1) isn't settled, and came out 1.22 eV above the valence-band top and 3.90 eV below the conduction-band bottom. It takes more than one electron at once (negative U), and there the charge +1 lies 1.15 eV higher and 0 lies 0.25 eV higher.", "Counting from the valence-band top, the study from r²SCAN's energies, in the same gap, has (+2/−1) at 1.10 eV. Not all of that study's levels are settled.", "At a charge of −1, it has 5 O at 1.77 to 2.13 Å, where Ti had 5 O at 1.78 to 2.03 Å. At a charge of +2, with one unpaired electron and 95% of the atoms' spin on two O, it has 4 O at 1.72 to 1.86 Å, where Ti had 5 O at 1.78 to 2.03 Å (of which 1 O is now 2.71 Å away), and lies 0.4 Å off the site, and 2 O atoms have moved 2.4 to 2.9 Å off their sites, and two O have formed a bond of 1.36 Å.", "At a charge of +2, HSE06 leaves a force of 1.3 eV/Å, net of any in the perfect cell, on an atom, so that state might gain up to some tenths of an eV by relaxing."]}, "run_times": {"this_property": ["Our DFT code, r²SCAN single point (32 atoms, 20 k-points): 21 s on 4 vCPUs (AMD EPYC).", "Our DFT code, HSE06 single point with band energies (32 atoms, 12 k-points, bands at 2 k-points): 4.9 min on 16 vCPUs (AMD EPYC).", "Our DFT code, r²SCAN single point with band energies (32 atoms, 48 k-points, bands at 4 k-points): 12 s on 16 vCPUs (AMD EPYC).", "Our DFT code, r²SCAN DFPT Γ-point phonons, permittivity and Born charges with their ground state (32 atoms, 20 k-points, further k-points of its own for the field's response): 1.9 min on 16 vCPUs (AMD EPYC).", "pydefect, finite-size charge corrections, 20 runs: 2 to 5 s each on 4 vCPUs, summing to 75 s.", "Its runs, timed or not, include those on the perfect crystal, and the semilocal search for the defect's structures."]}}